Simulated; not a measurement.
{"title": "Co-reactant's ligand exchange, on hydroxylated anatase TiO₂(001), with 4.7 terminal OH per nm²: first Ti(OMe)₄ monomer binds at O–H and loses OMe as MeOH; and in this step H₂O replaces the grafted group's OMe with OH, releasing MeOH", "sort": "co-reactant's ligand exchange", "process": "Steps of this sort occur in a co-reactant's half-cycle of atomic layer deposition. These molecules and this surface are one of many combinations that were calculated for comparison, and need not be a working process.", "equation": "O–Ti(OMe)₃* + H₂O → O–Ti(OH)(OMe)₂* + MeOH", "notation": "A star marks what is bound to the surface. The atoms before a grafted atom count the surface's hydrogens that its ligands have taken, and it may be bonded to more. OMe is methoxo.", "surface": "hydroxylated anatase TiO₂(001), with 4.7 terminal OH per nm², carrying the product of O–H* + Ti(OMe)₄ → O–Ti(OMe)₃* + MeOH. Its Ti atom is bonded to one O and one OH of the face's own", "molecules": ["Ti(OMe)₄, tetramethoxotitanium", "H₂O, water", "MeOH, methanol"], "series": [{"series": "on several surfaces: first Ti(OMe)₄ monomer binds at X–H and loses OMe as MeOH; and in this step H₂O replaces the grafted group's OMe with OH, releasing MeOH", "what_changes": "the surface", "here": "hydroxylated anatase TiO₂(001), with 4.7 terminal OH per nm²"}, {"series": "on hydroxylated anatase TiO₂(001), with 4.7 terminal OH per nm²: first TiL₄ binds at O–H and loses L as HL; and in this step H₂O replaces the grafted group's L with OH, releasing HL", "what_changes": "the ligand L", "here": "OMe"}, {"series": "on hydroxylated anatase TiO₂(001), with 4.7 terminal OH per nm²: first a precursor of Ti binds at O–H and loses OMe as MeOH; and in this step H₂O replaces the grafted group's OMe with OH, releasing MeOH", "what_changes": "the rest of the precursor", "here": "Ti(OMe)₄ monomer"}], "method": {"slab": "The slab was cut from the bulk crystal, with 4 trilayers, of which the lowest 2 are held. Split water has opened every third row of its Ti–O–Ti bridges, at places that were sought with the learned potential PET-MAD and ranked in r²SCAN+rVV10. Its back has the same ending, which is held too. The cell has r²SCAN+rVV10's own lattice constants. The spacing of the opened rows is this cell's, and the slab leaves out the real clean face's reconstruction. One OH in six gives no hydrogen bond. For this record DFT relaxed all but the 63 held atoms of the slab's 141 (Ti₃₇C₃H₂₀O₈₁), in a periodic cell of 11.33 by 11.33 Å at 90° (1.28 nm²) that is 30 Å high.", "dft": "Plane-wave PAW DFT in our DFT code, with a cutoff of 540 eV (around which the plane waves fade out), a 2×2 mesh of k-points shifted from Γ by 0.5 and 0.5 of a step, Gaussian smearing of 0.01 eV and a dipole correction. Each gas is one molecule in a box, at the same cutoff. Structures were converged on r²SCAN+rVV10's own forces, to 0.03 eV/Å unless a doubt says otherwise, by our optimiser, in which a learned potential only chooses the next point. Each energy is then a single point with a search for lower electronic states, magnetic ones included. The values in HSE06-D3(BJ), rev-vdW-DF2, RPBE and ωB97M-V are such single points on r²SCAN+rVV10's structures, and not those methods' own minima or saddles. RPBE has no dispersion term, so can put a state that dispersion binds, as it does a large adsorbed molecule, far too high.", "search": "Paths were searched with the potential PET-MAD (PET-MAD-S 1.6, learned from r²SCAN without spin), with D3(BJ) added. From 12 choices of reacting atoms it relaxed 217 poses with the bonds half made, tried to climb from 32 of them to saddles, and drove the bonds from 20 other starts, and found 42 paths, repeats included. The choices were of these sorts: at the grafted Ti, with the molecule's hydrogen going straight to the OMe; at the grafted Ti, with the molecule's proton passed on by an OH bonded to one Ti; at the grafted Ti, with the molecule's proton passed on by an OH bonded to two Ti. A second learned potential made 181 further searches for saddles and relaxed 200 poses of the adsorbed gas. 10 of the lowest paths were then tried in DFT. The record gives one that runs downhill from the gas if there is one, and otherwise the lowest, preferring those without side reactions. Each saddle has a negative curvature in DFT, and was followed down on both sides. A lower path, or another reaction altogether, may exist. Any barrier between the gas and the path's start wasn't searched for in DFT.", "zero_point_terms": "They are harmonic, from the vibrations of 18 atoms at and around the reacting bonds, with all the others held. Each is for r²SCAN+rVV10's own states, and needn't suit a method whose value is between others. None is given for a value whose free molecule isn't wholly among those atoms.", "warnings": "The optimiser's points go through the program's interface for dynamics, which can warn of a trajectory's energy whenever the search jumps to an unrelated structure. A real change of electronic state at a given structure shows against its single point, and is then listed as a doubt."}, "known_errors": ["This sort of step missed our check against measurements. Against 4 measured apparent activation energies, of silanes with silica's OH and of water with Al–CH₃, with zero-point terms added, r²SCAN+rVV10 was off by 0.27 eV on average (31% of their mean size), and too low in 2. On the same structures the error was 0.26 eV (30%) in HSE06-D3(BJ), 0.28 eV (33%) in rev-vdW-DF2, 0.48 eV (56%) in RPBE. Of 5 differences over 0.3 eV between those cases, r²SCAN+rVV10 had the right sign in 3, and was off by 0.45 eV (55%) on average. One reference was measured in supercritical CO₂, and one is our slope through two measured rates. No barrier of a metal precursor, or on a nitride, was checked. As a rough test of energies, one molecule's ligand exchanges in r²SCAN+rVV10 released this share of a whole cycle's measured heat, which includes the film's condensation: 72% for Al₂O₃.", "In 97 random steps of this kind, searched with one potential, a second search with twice the tries found a path more than 0.1 eV lower, or one with no barrier, in 16, where barriers averaged 0.9 eV. Three slower ones hadn't ended, and neither search can find a mechanism that wasn't among its routes.", "On our structures, mostly of non-metals, VASP's single points repeated 133 of r²SCAN+rVV10's barriers to 0.008 eV on average (1% of their mean size), and 159 reaction energies to 0.012 eV (1%). A finer k-mesh moved such values by under 0.01 eV on average (under 1%), and by 0.17 eV at most.", "Energies are electronic ones, extrapolated to no smearing, with no zero-point, thermal or entropy terms and no spin–orbit coupling. They hold for this slab and coverage, and the slab's size wasn't varied for this case."], "doubts": ["Some of these results are doubtful; see the notes after them."], "reacting_bonds": {"site_and_mechanism": "at the grafted Ti, with the molecule's proton passed on by an OH bonded to one Ti", "bonds_to_form": ["Ti126–O142", "H143–O119", "H121–O128"], "bonds_to_break": ["O142–H143", "O119–H121"], "bonds_free_to_break_or_stay": ["Ti105–O128", "Ti126–O128"]}, "outcome": "One saddle was found on the path. The path's largest rise is from the adsorbed complex to the products apart.", "values": [{"quantity": "barrier, for a later part of the step", "definition": "The energy of the saddle less that of the adsorbed complex. The path itself starts 0.81 eV above the latter, and no barrier between those two was calculated.", "eV": {"r²SCAN+rVV10": 0.84, "HSE06-D3(BJ)": 0.81, "rev-vdW-DF2": 0.7, "RPBE": 0.19, "ωB97M-V": 0.92}, "agreement": "The slab's 4 methods with dispersion span 0.22 eV, or 26% of r²SCAN+rVV10's value.", "zero_point_term_to_add_eV": {"r²SCAN+rVV10": -0.07}}, {"quantity": "saddle's energy from the gas, for a later part of the step", "definition": "The energy of the saddle less that of the reactants apart. It's negative where the saddle lies below the gas's level.", "eV": {"r²SCAN+rVV10": 0.02, "HSE06-D3(BJ)": 0.1, "rev-vdW-DF2": 0.05, "RPBE": 0.09, "ωB97M-V": 0.15}, "agreement": "The slab's 4 methods with dispersion agree on the sign, and span 0.13 eV.", "zero_point_term_to_add_eV": {"r²SCAN+rVV10": 0.05}}, {"quantity": "reverse barrier, for a part of the step", "definition": "The energy of the saddle less that of the path's end.", "eV": {"r²SCAN+rVV10": 0.01, "HSE06-D3(BJ)": 0.02, "rev-vdW-DF2": 0.0, "RPBE": 0.01, "ωB97M-V": 0.04}, "agreement": "The slab's 4 methods with dispersion span 0.04 eV.", "zero_point_term_to_add_eV": {"r²SCAN+rVV10": -0.06}}, {"quantity": "largest rise", "definition": "Each method's own largest rise from one state to a later one, between the reactants and the products, among the states that it calculated. In r²SCAN+rVV10 it's from the adsorbed complex to the products apart.", "eV": {"r²SCAN+rVV10": 1.44, "HSE06-D3(BJ)": 1.24, "rev-vdW-DF2": 1.15, "RPBE": 0.19, "ωB97M-V": 1.39}, "agreement": "The slab's 4 methods with dispersion span 0.29 eV, or 20% of r²SCAN+rVV10's value."}, {"quantity": "adsorption energy", "definition": "The energy of the adsorbed complex less that of the reactants apart. It's negative where the gas binds, before it reacts. Only places near the reacting sites were searched.", "eV": {"r²SCAN+rVV10": -0.82, "HSE06-D3(BJ)": -0.71, "rev-vdW-DF2": -0.65, "RPBE": -0.09, "ωB97M-V": -0.78}, "agreement": "The slab's 4 methods with dispersion agree on the sign, and span 0.17 eV, or 21% of r²SCAN+rVV10's value. RPBE, without dispersion, has the same sign as r²SCAN+rVV10.", "zero_point_term_to_add_eV": {"r²SCAN+rVV10": 0.12}}, {"quantity": "reaction energy", "definition": "The energy of the products apart less that of the reactants apart. It's negative where the step releases energy. The surface after was relaxed from this path's end, and may not be in its lowest form.", "eV": {"r²SCAN+rVV10": 0.62, "HSE06-D3(BJ)": 0.53, "rev-vdW-DF2": 0.5, "RPBE": -0.2, "ωB97M-V": 0.62}, "agreement": "The slab's 4 methods with dispersion agree on the sign, and span 0.12 eV, or 19% of r²SCAN+rVV10's value. RPBE, without dispersion, has the opposite sign to r²SCAN+rVV10."}, {"quantity": "reaction energy to the lowest product found", "definition": "The same equation's energy, to the lowest product of a separate search over sites and conformers, which a learned potential proposed and DFT relaxed. No path to that product was calculated. This case's series take this value. Its route or site, before it relaxed: at the grafted Ti, with the molecule's hydrogen going straight to the OMe. In it Ti126 is bonded to O133, O142, O116, O128 and O122; O142 is bonded to H144 and Ti126. It's the lower of the two in r²SCAN+rVV10, but in RPBE the product of the plain reaction energy lies lower.", "eV": {"r²SCAN+rVV10": 0.15, "HSE06-D3(BJ)": 0.14, "rev-vdW-DF2": 0.18, "RPBE": 0.04, "ωB97M-V": 0.12}, "agreement": "The slab's 4 methods with dispersion agree on the sign, and span 0.06 eV, or 40% of r²SCAN+rVV10's value. RPBE, without dispersion, has the same sign as r²SCAN+rVV10."}, {"quantity": "reaction energy before anything leaves", "definition": "The energy of the path's end less that of the reactants apart.", "eV": {"r²SCAN+rVV10": 0.01, "HSE06-D3(BJ)": 0.08, "rev-vdW-DF2": 0.05, "RPBE": 0.08, "ωB97M-V": 0.11}, "agreement": "The slab's 4 methods with dispersion agree on the sign, and span 0.10 eV.", "zero_point_term_to_add_eV": {"r²SCAN+rVV10": 0.1}}, {"quantity": "desorption energy of what leaves", "definition": "The energy of the products apart less that of the path's end. It includes the surface's relaxation afterwards, and no barrier to it was searched for.", "eV": {"r²SCAN+rVV10": 0.61, "HSE06-D3(BJ)": 0.45, "rev-vdW-DF2": 0.45, "RPBE": -0.29, "ωB97M-V": 0.5}, "agreement": "The slab's 4 methods with dispersion agree on the sign, and span 0.16 eV, or 26% of r²SCAN+rVV10's value. RPBE, without dispersion, has the opposite sign to r²SCAN+rVV10."}], "notes": ["No rate is given, since the barrier or the vibrations that were calculated don't support one."], "states": {"about": "All of these are r²SCAN+rVV10's, unless a key names another method. An atom's number is its place in the cell, and a bonded neighbour is any atom within about 1.3 times the sum of the covalent radii, which at a saddle can be a mere contact. Energies count from the surface before the step, with any arriving gas far away. An imaginary wavenumber is from DFT's curvature along a direction that the optimiser's model gave, so its size is a lower limit. Stiff vibrations are the harmonic ones above 1300 cm⁻¹, of the atoms around the reacting bonds alone. A slab's gap and edges are those of the whole thin slab at its k-points, surface states and underside included, so they aren't the material's own. Those points omit Γ, so they can overstate even the slab's gap, and serve only to compare states. Where a molecule has no bound empty level, its LUMO is a state of its box. The dipole is the whole cell's, and is positive where its positive end is on top.", "in_order": [{"state": "the surface before the step", "is": "a minimum", "lengths_Å": {"H121–O128": 3.89, "O119–H121": 1.0, "Ti105–O128": 2.01, "Ti126–O128": 1.95}, "stiff_vibrations_per_cm": [3058], "bonded_neighbours_Å": {"Ti105": "O113 1.91, O96 1.92, O116 1.97, O93 1.97, O128 2.01, O87 2.01", "O119": "H121 1.00, Ti108 1.77", "H121": "O119 1.00", "Ti126": "O133 1.79, O138 1.83, O116 1.88, O128 1.95, O122 2.00", "O128": "C127 1.42, Ti126 1.95, Ti105 2.01"}, "bader_charges_e": {"Ti105": 2.37, "O119": -1.15, "H121": 0.65, "Ti126": 2.3, "O128": -1.2}, "gap_eV": {"r²SCAN+rVV10": 2.86, "HSE06-D3(BJ)": 4.01}, "band_edges_from_the_vacuum_eV": {"r²SCAN+rVV10": {"highest_filled": -6.71, "lowest_empty": -3.85}, "HSE06-D3(BJ)": {"highest_filled": -7.5, "lowest_empty": -3.49}}, "dipole_e_Å": 0.75}, {"state": "the arriving gas", "is": "a molecule of H₂O", "lengths_Å": {"O142–H143": 0.96}, "stiff_vibrations_per_cm": [1642, 3811, 3913], "bonded_neighbours_Å": {"O142": "H143 0.96, H144 0.96", "H143": "O142 0.96"}, "bader_charges_e": {"O142": -1.13, "H143": 0.57}, "homo_lumo_gap_eV": {"r²SCAN+rVV10": 7.22, "HSE06-D3(BJ)": 7.97}}, {"state": "the adsorbed complex", "is": "a minimum off the path, the lowest that was found with the gas whole, which may lie at another site", "energy_eV": -0.82, "lengths_Å": {"O142–H143": 0.97, "O142–Ti100": 2.24, "H143–Ti100": 2.62}, "stiff_vibrations_per_cm": [1606, 3058, 3687, 3782], "bonded_neighbours_Å": {"Ti100": "O113 1.82, O91 1.93, O94 1.93, O109 1.93, O83 1.95, O142 2.24", "O142": "H144 0.97, H143 0.97, Ti100 2.24", "H143": "O142 0.97"}, "bader_charges_e": {"Ti100": 2.35, "O142": -1.18, "H143": 0.62, "sum over the atoms from the gas": 0.05}, "gap_eV": {"r²SCAN+rVV10": 2.89, "HSE06-D3(BJ)": 4.04}, "dipole_e_Å": 0.83, "other_bonds_since_the_reactants": "Ti100–O142 formed"}, {"state": "the path's start", "is": "a minimum", "energy_eV": -0.01, "lengths_Å": {"Ti126–O142": 2.13, "H143–O119": 1.4, "H121–O128": 0.97, "O142–H143": 1.06, "O119–H121": 3.96, "Ti105–O128": 3.83, "Ti126–O128": 2.19}, "other_bonds_since_the_reactants": "Ti106–O116 parted"}, {"state": "the saddle", "is": "a saddle", "energy_eV": 0.02, "lengths_Å": {"Ti126–O142": 2.04, "H143–O119": 1.16, "H121–O128": 0.97, "O142–H143": 1.24, "O119–H121": 3.9, "Ti105–O128": 3.73, "Ti126–O128": 2.19}, "angles_deg": {"H143–O142–Ti126": 133, "O128–Ti126–O142": 74, "O142–H143–O119": 174, "H121–O119–H143": 29, "O119–H121–O128": 130, "Ti105–O128–H121": 66, "Ti126–O128–H121": 103}, "imaginary_wavenumber_per_cm": 246, "stiff_vibrations_per_cm": [1331, 1469, 3741, 3834], "bonded_neighbours_Å": {"Ti105": "O116 1.76, O113 1.86, O96 1.93, O93 1.95, O87 1.97", "O119": "H143 1.16, Ti108 1.75", "H121": "O128 0.97", "Ti126": "O133 1.84, O138 1.84, O116 1.88, O142 2.04, O122 2.06, O128 2.19", "O128": "H121 0.97, C127 1.44, Ti126 2.19", "O142": "H144 0.96, H143 1.24, Ti126 2.04", "H143": "O119 1.16, O142 1.24"}, "bader_charges_e": {"Ti105": 2.3, "O119": -1.14, "H121": 0.61, "Ti126": 2.35, "O128": -1.16, "O142": -1.21, "H143": 0.65}, "gap_eV": {"r²SCAN+rVV10": 2.93, "HSE06-D3(BJ)": 4.06}, "dipole_e_Å": 0.82, "other_bonds_since_the_reactants": "Ti106–O116 parted"}, {"state": "the path's end", "is": "a minimum", "energy_eV": 0.01, "lengths_Å": {"Ti126–O142": 1.99, "H143–O119": 1.05, "H121–O128": 0.97, "O142–H143": 1.42, "O119–H121": 3.96, "Ti105–O128": 3.73, "Ti126–O128": 2.19}, "stiff_vibrations_per_cm": [1316, 2118, 3739, 3833], "bonded_neighbours_Å": {"Ti105": "O116 1.75, O113 1.86, O96 1.94, O93 1.95, O87 1.98", "O119": "H143 1.05, Ti108 1.78", "H121": "O128 0.97", "Ti126": "O133 1.84, O138 1.86, O116 1.89, O142 1.99, O122 2.07, O128 2.19", "O128": "H121 0.97, C127 1.44, Ti126 2.19", "O142": "H144 0.96, Ti126 1.99", "H143": "O119 1.05"}, "bader_charges_e": {"Ti105": 2.3, "O119": -1.18, "H121": 0.61, "Ti126": 2.35, "O128": -1.16, "O142": -1.2, "H143": 0.66}, "gap_eV": {"r²SCAN+rVV10": 2.76, "HSE06-D3(BJ)": 3.89}, "dipole_e_Å": 0.75, "other_bonds_since_the_reactants": "Ti106–O116 parted"}, {"state": "the surface after the step", "is": "a minimum", "lengths_Å": {"Ti126–O142": 1.9, "H143–O119": 1.01, "O142–H143": 1.62}, "stiff_vibrations_per_cm": [2908, 3821], "bonded_neighbours_Å": {"Ti105": "O116 1.76, O113 1.86, O96 1.95, O93 1.96, O87 1.96", "O119": "H143 1.01, Ti108 1.81", "Ti126": "O133 1.82, O138 1.82, O116 1.89, O142 1.90, O122 2.04", "O142": "H144 0.96, Ti126 1.90", "H143": "O119 1.01"}, "bader_charges_e": {"Ti105": 2.31, "O119": -1.19, "Ti126": 2.32, "O142": -1.18, "H143": 0.65}, "gap_eV": {"r²SCAN+rVV10": 2.86, "HSE06-D3(BJ)": 4.0}, "band_edges_from_the_vacuum_eV": {"r²SCAN+rVV10": {"highest_filled": -6.85, "lowest_empty": -3.99}, "HSE06-D3(BJ)": {"highest_filled": -7.66, "lowest_empty": -3.66}}, "dipole_e_Å": 0.65, "other_bonds_since_the_reactants": "Ti106–O116 parted"}, {"state": "the leaving gas", "is": "a molecule of CH₄O", "lengths_Å": {"H121–O128": 0.96}, "stiff_vibrations_per_cm": [1360, 3832], "bonded_neighbours_Å": {"H121": "O128 0.96", "O128": "H121 0.96, C127 1.42"}, "bader_charges_e": {"H121": 0.56, "O128": -1.11}, "homo_lumo_gap_eV": {"r²SCAN+rVV10": 6.43, "HSE06-D3(BJ)": 7.07}}]}, "structures": {"about": "Positions in Å of the reacting groups and the atoms that hold them, with the vacuum along +z. The slab is periodic in its plane, so two bonded atoms may be printed a cell apart. The minima and saddles are r²SCAN+rVV10's.", "the path's start": "O87 0.00 5.60 13.51; O93 1.90 5.98 15.03; O96 -1.89 6.03 15.01; Ti105 -0.01 6.08 15.43; Ti108 -3.79 6.12 15.54; O113 0.00 7.78 16.16; O116 0.00 4.82 16.67; O119 -3.69 5.02 16.84; H121 -0.65 6.43 18.95; O122 -0.06 2.28 17.27; Ti126 0.08 4.00 18.34; C127 1.28 6.89 19.12; O128 0.16 5.99 19.25; H129 1.50 7.08 18.07; H130 2.13 6.40 19.59; H131 1.06 7.82 19.63; O133 -0.38 2.99 19.80; O138 1.87 4.03 18.65; O142 -1.93 4.67 18.51; H143 -2.64 4.86 17.74; H144 -2.44 4.29 19.23", "the saddle": "O87 0.00 5.60 13.50; O93 1.90 6.01 15.02; O96 -1.90 6.02 15.00; Ti105 -0.01 6.08 15.42; Ti108 -3.78 6.11 15.53; O113 -0.02 7.77 16.17; O116 0.02 4.78 16.60; O119 -3.65 5.01 16.87; H121 -0.60 6.52 18.79; O122 -0.05 2.29 17.27; Ti126 0.05 4.05 18.33; C127 1.33 6.95 19.03; O128 0.18 6.08 19.14; H129 1.64 7.05 17.99; H130 2.13 6.49 19.61; H131 1.09 7.92 19.44; O133 -0.37 3.02 19.79; O138 1.86 4.08 18.65; O142 -1.88 4.72 18.46; H143 -2.76 4.91 17.61; H144 -2.34 4.47 19.27", "the path's end": "O87 0.00 5.60 13.50; O93 1.90 6.02 15.01; O96 -1.90 6.00 15.01; Ti105 -0.01 6.07 15.43; Ti108 -3.79 6.11 15.51; O113 -0.02 7.77 16.18; O116 0.04 4.78 16.60; O119 -3.67 5.00 16.90; H121 -0.56 6.52 18.82; O122 -0.05 2.29 17.27; Ti126 0.06 4.05 18.34; C127 1.38 6.95 19.01; O128 0.24 6.09 19.15; H129 1.66 7.07 17.96; H130 2.19 6.49 19.56; H131 1.15 7.93 19.44; O133 -0.30 2.99 19.80; O138 1.89 4.08 18.65; O142 -1.81 4.72 18.50; H143 -2.84 4.94 17.55; H144 -2.26 4.49 19.32"}, "notes_on_the_results": {"doubts": ["The path's start lies 0.81 eV above the adsorbed complex. No path up to it was converged, so a higher saddle may lie there. Or a much easier way may start from that complex.", "At the path's start O119–H121 parted already. No saddle was located for that, and one may lie higher.", "In the adsorbed complex, from which the barrier counts, the gas is bonded to Ti100 and not to the reacting site. It binds there by 0.82 eV in r²SCAN+rVV10, so much of that value may be its release, and not the reaction's own barrier."]}, "run_times": ["search for the lowest product with the learned potential PET-MAD and D3(BJ), 2 runs (144 to 147 atoms): 652 to 811 s each on 16 vCPUs (AMD EPYC, Intel Xeon).", "first guesses at the step's saddles with the learned potential PET-MAD and D3(BJ), 2 runs (144 to 147 atoms): 507 to 693 s each on 16 vCPUs (AMD EPYC, Intel Xeon).", "relaxations with a learned potential, and not DFT, 3 runs (138 to 144 atoms): 27 to 49 s each on one shared H100.", "checks of the proposed structures with the learned potential PET-MAD and D3(BJ), 3 runs (144 to 147 atoms): 77 to 273 s each on 8 vCPUs (Intel Xeon).", "r²SCAN+rVV10 relaxation in our DFT code, with the learned potential PET-MAD choosing the steps, 15 runs (126 to 144 atoms): 74 to 495 s each on 16 vCPUs (AMD EPYC, Intel Xeon).", "r²SCAN+rVV10 single point in our DFT code, with a search for lower electronic states, 18 runs (126 to 144 atoms): 214 to 970 s each on 16 vCPUs (AMD EPYC, AMD EPYC 9755, Intel Xeon, Intel Xeon 6975P-C).", "r²SCAN+rVV10 relaxation of a molecule in our DFT code, with the learned potential PET-MAD choosing the steps (21 atoms): 95 s on 16 vCPUs (AMD EPYC).", "r²SCAN+rVV10 single point of a molecule in our DFT code, with a search for lower electronic states (21 atoms): 56 s on 16 vCPUs (AMD EPYC).", "search for the step's paths with the learned potential PET-MAD and D3(BJ) (144 atoms): 4,430 s on 16 vCPUs (Intel Xeon).", "searches for saddles and their ends with a learned potential, and not DFT, 3 runs (144 atoms): 42 to 421 s each on one shared H100.", "turning groups about their bonds, with no energies: 3 s on 4 vCPUs (AMD EPYC).", "r²SCAN+rVV10 relaxation of a molecule in our DFT code, with the learned potential PET-MAD choosing the steps, 3 runs (3 to 6 atoms): 12 to 27 s each on 8 vCPUs (AMD EPYC).", "r²SCAN+rVV10 single point of a molecule in our DFT code, with a search for lower electronic states, 3 runs (3 to 6 atoms): 15 to 40 s each on 8 vCPUs (AMD EPYC, Intel Xeon).", "r²SCAN+rVV10 search for saddles and their ends in our DFT code, with the learned potential PET-MAD choosing the steps (144 atoms): 3,701 s on 16 vCPUs (AMD EPYC).", "rev-vdW-DF2 single point in our DFT code, with a search for lower electronic states, 2 runs (138 to 141 atoms): 156 to 492 s each on 16 vCPUs (AMD EPYC, Intel Xeon).", "RPBE single point in our DFT code, with a search for lower electronic states, 2 runs (138 to 141 atoms): 117 to 121 s each on 16 vCPUs (AMD EPYC).", "a run of our DFT code that needed more memory, 2 runs (138 atoms): 830 to 1,547 s each on 16 vCPUs (AMD EPYC, Intel Xeon).", "HSE06-D3(BJ) single point in our DFT code, with a search for lower electronic states, 2 runs (138 to 141 atoms): 37 to 47 s each on one H100.", "ωB97M-V single point in our DFT code, with a search for lower electronic states, 2 runs (138 to 141 atoms): 113 to 123 s each on one H100.", "rev-vdW-DF2 single point of a molecule in our DFT code, with a search for lower electronic states, 2 runs (3 to 6 atoms): 11 to 23 s each on 8 vCPUs (AMD EPYC, Intel Xeon).", "RPBE single point of a molecule in our DFT code, with a search for lower electronic states, 2 runs (3 to 6 atoms): 6 to 14 s each on 8 vCPUs (AMD EPYC, Intel Xeon).", "HSE06-D3(BJ) single point of a molecule in our DFT code, with a search for lower electronic states, 2 runs (3 to 6 atoms): 12 to 24 s each on 8 vCPUs (AMD EPYC, Intel Xeon).", "ωB97M-V single point of a molecule in our DFT code, with a search for lower electronic states, 2 runs (3 to 6 atoms): 34 to 50 s each on 8 vCPUs (AMD EPYC).", "rev-vdW-DF2 single points on 4 structures in our DFT code, with a search for lower electronic states (144 atoms): 492 s on 16 vCPUs (AMD EPYC).", "RPBE single points on 4 structures in our DFT code, with a search for lower electronic states (144 atoms): 629 s on 16 vCPUs (AMD EPYC).", "HSE06-D3(BJ) single points on 4 structures in our DFT code, with a search for lower electronic states (144 atoms): 184 s on one H100.", "ωB97M-V single points on 4 structures in our DFT code, with a search for lower electronic states (144 atoms): 486 s on one H100.", "r²SCAN+rVV10 force constants by finite differences in our DFT code, 5 runs (138 to 144 atoms): 1,732 to 6,312 s each on 16 vCPUs (AMD EPYC, Intel Xeon).", "r²SCAN+rVV10 force constants by finite differences in our DFT code, 2 runs (3 to 6 atoms): 35 to 63 s each on 8 vCPUs (AMD EPYC)."]}